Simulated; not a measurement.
{"formula": "Nb4Co2C", "space_group": "Fd-3m", "property": "shifts of the vibrations at Γ with pressure", "method": {"name": "harmonic modes at Γ, from force constants by displacements in r²SCAN, in cells with 2% less and more volume, with the shape and atoms relaxed, in the same magnetic order", "program": "The DFT code, with our own scripts for the modes and their slopes", "known_error": "In our only test on a metal, Sb, the slope was nearly twice the measured one, while in 14 insulators without moments, half of 62 measured slopes, all under 10 cm⁻¹ per GPa, were met within 0.4."}, "notes": ["A Grüneisen parameter is −d ln ν/d ln V, and a slope is that times the frequency over the bulk modulus, both at zero pressure and 0 K.", "In our tests, two codes' Grüneisen parameters differed by up to 0.15 for lines above 170 cm⁻¹, and mostly by up to 0.4 for those from 90 to 150, and none under 90 was compared. For a line near 90 cm⁻¹ that pressure softens fast, they were −5.9 and −4.4.", "In our tests on 20 non-magnetic metals in r²SCAN, 1.5 times the k-points along each axis changed the highest line's Grüneisen parameter by 3% or less in 18, and by 10 and 14% in the other two.", "The k-points can move a metal's low modes far: in our tests a denser mesh raised one by half in one metal, and made a large imaginary one real in another.", "The remaining notes are on the crystal's structure and ground state.", "r²SCAN puts the magnetic metals Cr, Fe and Co too low in energy beside many of their compounds, so one that has been made can seem unstable, most of all where that element is among its competing phases.", "r²SCAN can give a metal moments that are too large, or that the real one lacks, and can choose the wrong order."], "caution": "Some of these results are doubtful; see the notes after them.", "structure": {"origin_choice": 2, "cell": {"a": 11.683}, "sites": [["Nb", "16c", 0, 0, 0], ["Nb", "48f", 0.4391, 0.125, 0.125], ["Co", "32e", 0.2071, 0.2071, 0.2071], ["C", "16d", 0.5, 0.5, 0.5]], "relaxed_in": "r²SCAN", "starting_structure": "a calculated one from the Materials Project"}, "values": {"highest_mode_slope_cm-1_per_GPa": 4.0, "highest_mode_gruneisen_parameter": 1.33, "least_gruneisen_parameter_of_modes_from_50_cm-1": -0.3, "modes": [{"frequency_cm-1": 84, "symmetry": "Eu", "allowed_in": "neither Raman nor infrared", "gruneisen_parameter": -0.3, "slope_cm-1_per_GPa": -0.1, "kinetic_energy_and_motion": "Nb 91%"}, {"frequency_cm-1": 92, "symmetry": "T1u", "allowed_in": "infrared", "gruneisen_parameter": 1.9, "slope_cm-1_per_GPa": 0.8, "kinetic_energy_and_motion": "Co 51%, Nb 48%"}, {"frequency_cm-1": 121, "symmetry": "T2u", "allowed_in": "neither Raman nor infrared", "gruneisen_parameter": 1.3, "slope_cm-1_per_GPa": 0.7, "kinetic_energy_and_motion": "Nb 79%, Co 21%"}, {"frequency_cm-1": 142, "symmetry": "T2g", "allowed_in": "Raman", "gruneisen_parameter": 1.0, "slope_cm-1_per_GPa": 0.6, "kinetic_energy_and_motion": "Co 70%, Nb 30%"}, {"frequency_cm-1": 143, "symmetry": "T1g", "allowed_in": "neither Raman nor infrared", "gruneisen_parameter": 1.0, "slope_cm-1_per_GPa": 0.7, "kinetic_energy_and_motion": "Nb 89%"}, {"frequency_cm-1": 147, "symmetry": "T2u", "allowed_in": "neither Raman nor infrared", "gruneisen_parameter": 1.4, "slope_cm-1_per_GPa": 1.0, "kinetic_energy_and_motion": "Nb 57%, Co 42%"}, {"frequency_cm-1": 153, "symmetry": "Eg", "allowed_in": "Raman", "gruneisen_parameter": 1.0, "slope_cm-1_per_GPa": 0.7, "kinetic_energy_and_motion": "Nb 99%"}, {"frequency_cm-1": 155, "symmetry": "T1u", "allowed_in": "infrared", "gruneisen_parameter": 1.4, "slope_cm-1_per_GPa": 1.0, "kinetic_energy_and_motion": "Co 57%, Nb 41%"}, {"frequency_cm-1": 163, "symmetry": "T2g", "allowed_in": "Raman", "gruneisen_parameter": 1.5, "slope_cm-1_per_GPa": 1.1, "kinetic_energy_and_motion": "Nb 74%, Co 26%"}, {"frequency_cm-1": 164, "symmetry": "A2u", "allowed_in": "neither Raman nor infrared", "gruneisen_parameter": 1.3, "slope_cm-1_per_GPa": 1.0, "kinetic_energy_and_motion": "Co 66%, Nb 34%"}, {"frequency_cm-1": 165, "symmetry": "Eu", "allowed_in": "neither Raman nor infrared", "gruneisen_parameter": 0.5, "slope_cm-1_per_GPa": 0.4, "kinetic_energy_and_motion": "Nb 57%, Co 42%"}, {"frequency_cm-1": 177, "symmetry": "T1u", "allowed_in": "infrared", "gruneisen_parameter": 0.88, "slope_cm-1_per_GPa": 0.7, "kinetic_energy_and_motion": "Nb 93%"}, {"frequency_cm-1": 178, "symmetry": "T1g", "allowed_in": "neither Raman nor infrared", "gruneisen_parameter": 1.82, "slope_cm-1_per_GPa": 1.5, "kinetic_energy_and_motion": "Co 80%, Nb 20%"}, {"frequency_cm-1": 184, "symmetry": "Eg", "allowed_in": "Raman", "gruneisen_parameter": 1.99, "slope_cm-1_per_GPa": 1.7, "kinetic_energy_and_motion": "Co 99%"}, {"frequency_cm-1": 194, "symmetry": "T1g", "allowed_in": "neither Raman nor infrared", "gruneisen_parameter": 2.09, "slope_cm-1_per_GPa": 1.9, "kinetic_energy_and_motion": "Nb 90%"}, {"frequency_cm-1": 197, "symmetry": "T1u", "allowed_in": "infrared", "gruneisen_parameter": 1.71, "slope_cm-1_per_GPa": 1.6, "kinetic_energy_and_motion": "Nb 75%, Co 24%"}, {"frequency_cm-1": 201, "symmetry": "A2u", "allowed_in": "neither Raman nor infrared", "gruneisen_parameter": 1.41, "slope_cm-1_per_GPa": 1.3, "kinetic_energy_and_motion": "Nb 91%"}, {"frequency_cm-1": 204, "symmetry": "T2g", "allowed_in": "Raman", "gruneisen_parameter": 1.29, "slope_cm-1_per_GPa": 1.2, "kinetic_energy_and_motion": "Co 82%, Nb 18%"}, {"frequency_cm-1": 211, "symmetry": "A1g", "allowed_in": "Raman", "gruneisen_parameter": 1.87, "slope_cm-1_per_GPa": 1.8, "kinetic_energy_and_motion": "Co 95%"}, {"frequency_cm-1": 222, "symmetry": "T2g", "allowed_in": "Raman", "gruneisen_parameter": 1.71, "slope_cm-1_per_GPa": 1.8, "kinetic_energy_and_motion": "Nb 79%, Co 21%"}, {"frequency_cm-1": 222, "symmetry": "T1u", "allowed_in": "infrared", "gruneisen_parameter": 1.53, "slope_cm-1_per_GPa": 1.6, "kinetic_energy_and_motion": "Nb 94%"}, {"frequency_cm-1": 222, "symmetry": "T2u", "allowed_in": "neither Raman nor infrared", "gruneisen_parameter": 1.02, "slope_cm-1_per_GPa": 1.1, "kinetic_energy_and_motion": "Nb 75%, Co 21%"}, {"frequency_cm-1": 226, "symmetry": "A1g", "allowed_in": "Raman", "gruneisen_parameter": 1.12, "slope_cm-1_per_GPa": 1.2, "kinetic_energy_and_motion": "Nb 95%"}, {"frequency_cm-1": 230, "symmetry": "T2u", "allowed_in": "neither Raman nor infrared", "gruneisen_parameter": 1.86, "slope_cm-1_per_GPa": 2.0, "kinetic_energy_and_motion": "Nb 81%, Co 17%"}, {"frequency_cm-1": 238, "symmetry": "T1u", "allowed_in": "infrared", "gruneisen_parameter": 1.84, "slope_cm-1_per_GPa": 2.0, "kinetic_energy_and_motion": "Nb 65%, Co 35%"}, {"frequency_cm-1": 242, "symmetry": "Eu", "allowed_in": "neither Raman nor infrared", "gruneisen_parameter": 1.98, "slope_cm-1_per_GPa": 2.2, "kinetic_energy_and_motion": "Nb 50%, Co 50%"}, {"frequency_cm-1": 247, "symmetry": "A2u", "allowed_in": "neither Raman nor infrared", "gruneisen_parameter": 1.77, "slope_cm-1_per_GPa": 2.0, "kinetic_energy_and_motion": "Nb 74%, Co 26%"}, {"frequency_cm-1": 275, "symmetry": "T2g", "allowed_in": "Raman", "gruneisen_parameter": 1.64, "slope_cm-1_per_GPa": 2.1, "kinetic_energy_and_motion": "Nb 99%"}, {"frequency_cm-1": 576, "symmetry": "T2u", "allowed_in": "neither Raman nor infrared", "gruneisen_parameter": 1.63, "slope_cm-1_per_GPa": 4.4, "kinetic_energy_and_motion": "C 91%; stretches Nb–C"}, {"frequency_cm-1": 604, "symmetry": "T1u", "allowed_in": "infrared", "gruneisen_parameter": 1.55, "slope_cm-1_per_GPa": 4.3, "kinetic_energy_and_motion": "C 91%; stretches Nb–C"}, {"frequency_cm-1": 632, "symmetry": "A2u", "allowed_in": "neither Raman nor infrared", "gruneisen_parameter": 1.38, "slope_cm-1_per_GPa": 4.0, "kinetic_energy_and_motion": "C 99%; stretches Nb–C"}, {"frequency_cm-1": 640, "symmetry": "T1u", "allowed_in": "infrared", "gruneisen_parameter": 1.33, "slope_cm-1_per_GPa": 3.9, "kinetic_energy_and_motion": "C 99%; stretches Nb–C"}, {"frequency_cm-1": 654, "symmetry": "Eu", "allowed_in": "neither Raman nor infrared", "gruneisen_parameter": 1.33, "slope_cm-1_per_GPa": 4.0, "kinetic_energy_and_motion": "C 99%; stretches Nb–C"}], "bulk_modulus_GPa": 216}, "ground_state": {"method": "r²SCAN", "program": "dft", "energy_above_hull_meV_per_atom": 25, "magnetic_order": "ferromagnetic"}, "notes_on_the_results": {"notes": ["If it's really a metal, free electrons largely hide the infrared lines.", "A separate calculation of its harmonic spectrum, by frozen waves, found no imaginary mode at its own wavevectors."]}, "run_times": {"this_property": ["r²SCAN relaxation in a fixed cell, 3 runs (28 atoms, 6×6×6 k-mesh, spin-polarised): from 20 s (1 step) to 43 s (3 steps) on 16 vCPUs (AMD EPYC), summing to 1.8 min.", "r²SCAN finite-difference Γ-point phonons with their ground state, 3 runs (28 atoms, 6×6×6 k-mesh, spin-polarised): 29 to 38 min each on 16 vCPUs (AMD EPYC), summing to 98 min.", "Together these used 27 vCPU-hours."]}}